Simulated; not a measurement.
{"molecule": "CH2FI", "what": "The cross section and rate for the ionisation of fluoroiodomethane by electrons, with its polarisability, in the gas", "formula": "CH2FI", "about": "Each species is calculated as one molecule in vacuum, in its lowest form found. Molecules are chosen to fill series, and some have never been made.", "series": ["The ions of CFIX2, in the gas", "The ions of CH2IX, in the gas", "The ions of CH2FX, in the gas", "The ions of CHₙFI, in the gas"], "method": {"structure": "The lowest form found of the neutral, a singlet, from starts that the learned potential OrbMol-v2 proposed. It was relaxed in ωB97X-D3(BJ), in PySCF.", "cross_section": "The binary-encounter-Bethe (BEB) model of Kim and Rudd (Phys. Rev. A 50, 3954), a formula with no fitted constant, on the binding and kinetic energies of Hartree–Fock orbitals from PySCF 2.15.1. Those are in def2-TZVP. The level with the largest share (92%) of the orbital that ωB97X-D3(BJ)'s ion lacks is moved to ωB97M-V's vertical ionisation energy, as is any that lies above that, and the others keep Hartree–Fock's energies, which are often too deep. The rates depend strongly on those levels, so they're rougher than the peak. It's the total over all the ions that a collision gives, but leaves out excitation followed by autoionisation. Orbitals of like energies are listed together. Atoms beyond Ne have that basis uncontracted, and SBKJC core potentials, after Huo and Kim (Chem. Phys. Lett. 319, 576). Ionisation from those cores is left out.", "on_G₀W₀'s_levels": "The same sum, on ωB97X-D3(BJ)'s orbitals in that basis, with their binding energies from PySCF's G₀W₀ (density-fitted, by analytic continuation), and with no level moved. Each estimates a band of the photoelectron spectrum, without spin–orbit coupling, though beyond about 20 eV a real band often breaks up into satellites. Levels that DFT puts deeper than 40 eV only keep DFT's energies, and are marked so. A level's make-up is Löwdin's, in the free atoms' orbitals.", "dipole_and_polarisability": "ωB97M-V without its VV10 term, in PySCF, with all electrons in x2c-TZVPPall and diffuse functions. The polarisability is the electronic part alone, from the dipole in small static fields."}, "checks_against_measurements": ["On 13 measured peak cross sections of main-group molecules (etchants, CO2 and halides of Si, Ga, Ge and Sn), BEB on Hartree–Fock's levels is off by a mean of 1.54 Å² (20.6%), and it misses the limits that were set beforehand (20% in values, 50% in their differences, and 85% of those with the right sign). Its mean signed error is -9.8%, and its largest is 3.71 Å². Its differences between related molecules are 38% off, and 10 of the 11 that are clearly not zero have the right sign. On those 13, BEB on G₀W₀'s levels is off by 22.7%, and misses the limits too. On 7 more (alcohols, oxides of nitrogen and C2H2), which are too few to judge, the two are off by 12.5% and 20.6%, or 16.1% and 19.5% with a rough value for SiMe4.", "The rates, and the cross sections away from the peak, aren't checked.", "On 240 measured photoelectron bands up to 20 eV, of 50 small closed-shell molecules with no metal (matched in order), G₀W₀ is off by a mean of 0.24 eV (1.6%) and at most 1.0 eV, which passes the limit of 3% that was set beforehand. On 58 measured first bands of closed shells, many with heavy atoms, G₀W₀ is off by a mean of 0.15 eV (1.3%) and at most 0.5 eV, which passes the limit of 3% that was set beforehand. Radicals' aren't checked.", "On 16 measured polarisabilities (of hydrides, halides, three metallocenes and OsO4), ωB97M-V is off by a mean of 0.31 Å³ (3.6%), which passes the limit of 6% that was set beforehand, as do its trends. It had no case like this one, so this counts as unchecked."], "vertical_ionisation_energy_eV": {"ωB97M-V": 9.75, "PBE0-D3(BJ)": 9.75, "r²SCAN-D4": 9.71, "B2GP-PLYP-D3(BJ)": 9.76, "CCSD(T)": 9.81}, "Hartree–Fock_orbitals_[binding_eV,kinetic_eV,electrons]": [[10.2, 14.3, 2, "moved to the ionisation energy"], [10.4, 14.4, 2], [12.7, 32.2, 2], [15.7, 56.1, 2], [18.6, 69.8, 2], [19.7, 66.4, 2], [20.2, 58.1, 2], [23.5, 27.2, 2], [27.4, 37.5, 2], [44.3, 100.2, 2], [309.5, 436.2, 2], [716.0, 1013.4, 2]], "BEB_cross_section_Å²": {"10 eV": 0.0512, "12 eV": 0.779, "15 eV": 2.02, "20 eV": 3.75, "30 eV": 6.17, "50 eV": 8.0, "70 eV": 8.29, "100 eV": 7.96, "200 eV": 6.24, "500 eV": 3.66, "1000 eV": 2.22}, "its_peak": {"eV": 68, "Å²": 8.29}, "BEB_rate_coefficient_for_Maxwellian_electrons_m³_per_s": {"kT = 2 eV": {"value": 3.5e-16, "with_the_methods'_highest_and_lowest_ionisation_energies": [3.4e-16, 3.6e-16]}, "kT = 3 eV": {"value": 2.5e-15, "with_the_methods'_highest_and_lowest_ionisation_energies": [2.5e-15, 2.6e-15]}, "kT = 5 eV": {"value": 1.4e-14, "with_the_methods'_highest_and_lowest_ionisation_energies": [1.4e-14, 1.5e-14]}, "kT = 10 eV": {"value": 6.6e-14, "with_the_methods'_highest_and_lowest_ionisation_energies": [6.5e-14, 6.6e-14]}}, "on_G₀W₀'s_levels": {"G₀W₀_levels_[binding_eV,kinetic_eV,electrons,make-up]": [[10.1, 15.2, 4, "96% I 5p"], [12.2, 42.8, 2, "40% I 5p, 27% F 2p"], [14.1, 68.1, 2, "62% F 2p"], [16.5, 65.0, 2, "66% F 2p"], [18.0, 46.2, 2, "43% C 2p, 36% F 2p"], [18.0, 65.0, 2, "58% F 2p, 23% C 2p"], [21.0, 32.6, 2, "49% I 5s"], [24.1, 32.4, 2, "35% I 5s, 30% C 2s"], [38.2, 99.6, 2, "78% F 2s"], [283.2, 435.7, 2, "100% C 1s", "DFT's"], [674.2, 1012.8, 2, "100% F 1s", "DFT's"]], "BEB_cross_section_Å²": {"12 eV": 0.722, "15 eV": 1.99, "20 eV": 3.87, "30 eV": 6.53, "50 eV": 8.52, "70 eV": 8.86, "100 eV": 8.52, "200 eV": 6.7, "500 eV": 3.93, "1000 eV": 2.39}, "its_peak": {"eV": 70, "Å²": 8.86}, "BEB_rate_coefficient_for_Maxwellian_electrons_m³_per_s": {"kT = 2 eV": 3.4e-16, "kT = 3 eV": 2.5e-15, "kT = 5 eV": 1.5e-14, "kT = 10 eV": 6.8e-14}, "agreement": "Its first level, at 10.03 eV, is within 1% of ωB97M-V's vertical ionisation energy without its spin–orbit shift. Its peak is 7% above that on Hartree–Fock's levels, and its rate at kT = 3 eV is 1% below theirs."}, "in_ωB97M-V": {"dipole_moment_D": 1.59, "mean_polarisability_Å³": 7.46}, "atoms_in_ωB97X-D3(BJ)_Å": "C 0.000 0.000 0.000; H -0.507 -0.957 -0.103; H -0.677 0.843 -0.121; F 0.599 0.068 1.225; I 1.450 0.120 -1.553", "run_times": ["ωB97X-D3(BJ) relaxations of a neutral species, with its vibrations, and its single points in four functionals and with spin–orbit coupling, and its ions at that structure, its Hartree–Fock orbitals and its dipole in small fields, in PySCF (5 atoms): 179 s on 4 vCPUs (Intel Xeon).", "ωB97X-D3(BJ) single points of a neutral and its cation, with the neutral's Hartree–Fock orbitals and G0W0 levels, in PySCF (5 atoms): 20 s on 4 vCPUs (AMD EPYC)."]}